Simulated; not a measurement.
{"formula": "Ca2MgCu3As4", "space_group": "P-4m2", "property": "orbital make-up of the electronic states", "method": {"name": "r²SCAN, with Löwdin's projections of the states", "program": "our DFT code", "known_error": "In our tests on 61 crystals, our DFT code and VASP agreed within 0.05 eV on a centre and 1 point on a share nine times in ten, but another choice of orbitals often changes a share by 10 to 60% of itself, and typically moves a centre by 0.1 eV, or by 0.3 for an early metal's d and 0.7 for a metal's p."}, "notes": ["Our DFT code projects the states on free atoms' orbitals, made orthogonal by Löwdin's method, and our own script averages over energy, so counts and shares are approximate.", "A shell's centre is the mean energy of the middle 80% of its filled states, over all its element's atoms, and its marks are the means around their 10% and 90% points. Its count includes its share of the bonds, so a formally empty shell has one too.", "Energies are from the Fermi level, and states are counted down to −12 eV, or −17 for As 4s and As 4p. A shell may have gaps between its marks, so its centre is a mean and needn't be a level. Weight in a distant band can pull a mark far out, and the centre too.", "Densities of states are of both spins, and are converged to about 5%, except beside narrow peaks and in dips. Those at the Fermi level are averaged over about 0.1 eV, so beside a steep edge they take in its tail.", "The rest of the states lies in shells that aren't named, such as most elements' outer s, or in no orbital, as between the atoms. Most metals' empty p shells aren't projected on, so their neighbours' counts and shares take in part of that weight.", "The empty d shell of Ca is projected on for the shares, and not for the counts.", "The d shell of Ca is wide enough to take in part of the neighbours' states, so its weight at the Fermi level can be too high."], "structure": {"cell": {"a": 4.245, "c": 10.361}, "sites": [["Ca", "2g", 0, 0.5, 0.2674], ["Mg", "1a", 0, 0, 0], ["Cu", "1b", 0.5, 0.5, 0], ["Cu", "2g", 0, 0.5, 0.6236], ["As", "1c", 0.5, 0.5, 0.5], ["As", "1d", 0, 0, 0.5], ["As", "2g", 0, 0.5, 0.8539]], "relaxed_in": "r²SCAN", "starting_structure": "a calculated one from the Alexandria database"}, "values": {"filled_shells": {"Cu 3d": {"electrons_per_atom": 9.8, "centre_eV": -3.37, "lower_mark_eV": -4.6, "upper_mark_eV": -2.1}, "As 4s": {"electrons_per_atom": 1.8, "centre_eV": -11.41, "lower_mark_eV": -13.0, "upper_mark_eV": -5.8}, "As 4p": {"electrons_per_atom": 4.4, "centre_eV": -3.62, "lower_mark_eV": -6.1, "upper_mark_eV": -1.1}}, "states_at_the_fermi_level_per_eV_per_atom": 0.13, "mean_states_per_eV_per_atom_in_ranges_from_the_fermi_level": {"−1.5 to 0 eV": 0.31, "−0.3 to 0 eV": 0.14, "0 to 0.3 eV": 0.1, "0 to 1.5 eV": 0.18}, "shares_at_the_fermi_level_percent": {"As 4p": 58, "Cu 3d": 18, "Ca 3d": 12, "As 4s": 6, "the rest": 6}, "states_at_the_fermi_level_per_eV_per_atom_of_its_element": {"Ca 3d": 0.08, "Cu 3d": 0.077, "As 4s": 0.02, "As 4p": 0.19}}, "ground_state": {"method": "r²SCAN", "program": "our DFT code", "energy_above_hull_meV_per_atom": 58, "magnetic_order": "none"}, "notes_on_the_results": {"notes": ["Within 1.5 eV of the Fermi level the density of states, per eV and atom and averaged over about 0.1 eV, is highest (0.65) at the upper end of that range. Within 1.5 eV of the Fermi level it is lowest (0.089) at +0.50 eV."]}, "run_times": {"this_property": ["Our DFT code, r²SCAN single point with density of states, 2 runs (10 atoms, 324 k-points, 1,792-point k-mesh for the density of states): 34 to 36 s each on 16 vCPUs (AMD EPYC).", "Of these, the runs added for the analysis of the shells (methods run: r²SCAN) used 9.1 vCPU-minutes.", "Of these, the runs added for the analysis of the Fermi level (methods run: r²SCAN) used 9.6 vCPU-minutes.", "A calculation may also rest on runs that weren't added for it."]}}